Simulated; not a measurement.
{"formula": "CuBeGaSe3", "space_group": "Cm", "property": "point defect", "of": {"defect": "Al on Be's site"}, "method": {"name": "HSE06 supercell at one k-point, with the atoms held where r²SCAN left them after a search in PBEsol, and corrected for its size", "program": "VASP 6.6.1, with our DFT code for the band gap and the permittivities, and pydefect 0.10.1 for the correction"}, "notes": ["Charges from +1 to −1 were calculated, in a supercell of 54 atoms whose images lie 11.5 Å apart. There, at one mean-value k-point, away from Γ, VASP relaxed twelve defect structures with PBEsol, and then, with r²SCAN, the best at each charge that the defect held. A relaxation stops, often at its first step in the second functional, once it is predicted to gain under 4 meV more in the first or 8 meV in the second, and that gain is counted. One that runs out of steps may have up to 50 meV left. The size correction (after Kumagai and Oba) uses a static permittivity of 9.7 to 10.3 by axis.", "Only the nearest neighbours are listed, so longer bonds may be left out.", "A shallow level's depth isn't the hybrid's own, since the model takes its mass and permittivity from the study in r²SCAN.", "The remaining notes are on the crystal's structure and ground state.", "r²SCAN puts Cu's and Ag's filled d levels too high, so such a compound's gap is typically 0.6 to 1.1 eV too narrow, and can close."], "structure": {"cell": {"a": 12.736, "b": 3.841, "c": 5.482, "beta": 115.42}, "sites": [["Cu", "2a", 0, 0, 0], ["Be", "2a", 0.3395, 0, 0.3417], ["Ga", "2a", 0.6694, 0, 0.6829], ["Se", "2a", 0.1771, 0, 0.4139], ["Se", "2a", 0.4933, 0, 0.7338], ["Se", "2a", 0.8373, 0, 0.1153]], "relaxed_in": "r²SCAN", "starting_structure": "a calculated one, made by putting other elements into a structure from the Materials Project or the Crystallography Open Database and relaxing it with the learned potential PET-OMat"}, "values": {"host_band_gap_eV": 1.79, "stable_charges": [1, 0], "further_charges_may_be_stable": true, "transition_levels": [{"charges": "+1/0", "above_valence_band_eV": 1.77, "below_conduction_band_eV": 0.02, "kind": "shallow donor"}]}, "ground_state": {"method": "r²SCAN", "program": "our DFT code", "energy_above_hull_meV_per_atom": 27, "magnetic_order": "none"}, "notes_on_the_results": {"notes": ["VASP then ran HSE06 on three of the defect's structures and on the perfect cell, with the atoms held. Those are the states that were stable in r²SCAN or might become so, and the hybrid hasn't tested any other charge. The valence-band top is the perfect cell's highest level, moved by r²SCAN's step from its k-point to the true top, and the gap of 1.8 eV is HSE06's by our DFT code.", "As the Fermi level rises through the gap, the defect's charge goes from +1 to 0. (+1/0) is shallow: no deeper state of its electron was found, and a hydrogen-like model with a calculated band mass of 0.18 free-electron masses binds it by roughly 0.024 eV. No negative state was found to be stable in the gap (but no starting structure put a second electron into the first one's distortion).", "Counting from the valence-band top, the study from r²SCAN's energies, in the same gap, has (+1/0) at 1.76 eV. That study's energy at a charge of 0 isn't plain r²SCAN's, whose self-interaction tends to spread a carrier. The trapped electron's energy is taken from its orbital, as calculated in the same structure without that carrier. Not all of that study's levels are settled.", "At a charge of +1, it has 4 Se at 2.33 to 2.39 Å, where Be had 4 Se at 2.20 to 2.28 Å."], "on_the_method": {"known_error": "Twenty donors' levels were 0.13 eV from measured ones on average, but the eight deeper than 0.1 eV were 0.3 off and the worst 1.2."}}, "run_times": {"this_property": ["Our DFT code, r²SCAN single point (6 atoms, 72 k-points): 5 s on 4 vCPUs (AMD EPYC 9R45).", "Our DFT code, HSE06 single point with band energies (6 atoms, 135 k-points, bands at 4 k-points): 91 s on 16 vCPUs (AMD EPYC).", "Our DFT code, r²SCAN single point with band energies (6 atoms, 144 k-points, bands at 4 k-points): 9 s on 4 vCPUs (AMD EPYC).", "Our DFT code, r²SCAN DFPT Γ-point phonons, permittivity and Born charges with their ground state (6 atoms, 192 k-points, 1,296-point k-mesh for the density and further k-points of its own for the field's response): 2.0 min on 16 vCPUs (AMD EPYC).", "pydefect, finite-size charge corrections, 18 runs: 2 to 3 s each on 4 vCPUs, summing to 39 s.", "Its runs, timed or not, include those on the perfect crystal, and the semilocal search for the defect's structures."]}}